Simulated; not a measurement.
{"molecule": "InBr3(NHMe2)", "what": "The cross section and rate for the ionisation of tribromo(dimethylamine)indium by electrons, with its polarisability, in the gas", "formula": "C2H7Br3InN", "ligands": {"NHMe2": "dimethylamine"}, "about": "Each species is calculated as one molecule in vacuum, in its lowest form found. Molecules are chosen to fill series, and some have never been made.", "series": ["The ions of MBr3(NHMe2), in the gas", "The ions of In(NHMe2)X3, in the gas", "The ions of InBr3L (L neutral), in the gas"], "method": {"structure": "The lowest form found of the neutral, a singlet, from starts that the learned potential OrbMol-v2 proposed. It was relaxed in ωB97X-D3(BJ), in PySCF.", "cross_section": "The binary-encounter-Bethe (BEB) model of Kim and Rudd (Phys. Rev. A 50, 3954), a formula with no fitted constant, on the binding and kinetic energies of Hartree–Fock orbitals from PySCF 2.15.1. Those are in def2-TZVP. The level with the largest share (88%) of the orbital that ωB97X-D3(BJ)'s ion lacks is moved to ωB97M-V's vertical ionisation energy, as is any that lies above that, and the others keep Hartree–Fock's energies, which are often too deep. The rates depend strongly on those levels, so they're rougher than the peak. It's the total over all the ions that a collision gives, but leaves out excitation followed by autoionisation. Orbitals of like energies are listed together. Atoms beyond Ne have that basis uncontracted, and SBKJC core potentials, after Huo and Kim (Chem. Phys. Lett. 319, 576). Ionisation from those cores is left out.", "on_G₀W₀'s_levels": "The same sum, on ωB97X-D3(BJ)'s orbitals in that basis, with their binding energies from PySCF's G₀W₀ (density-fitted, by analytic continuation), and with no level moved. Each estimates a band of the photoelectron spectrum, without spin–orbit coupling, though beyond about 20 eV a real band often breaks up into satellites. Levels that DFT puts deeper than 40 eV only keep DFT's energies, and are marked so. A level's make-up is Löwdin's, in the free atoms' orbitals.", "dipole_and_polarisability": "ωB97M-V without its VV10 term, in PySCF, with all electrons in x2c-TZVPPall and diffuse functions. The polarisability is the electronic part alone, from the dipole in small static fields."}, "checks_against_measurements": ["On 13 measured peak cross sections of main-group molecules (etchants, CO2 and halides of Si, Ga, Ge and Sn), BEB on Hartree–Fock's levels is off by a mean of 1.54 Å² (20.6%), and it misses the limits that were set beforehand (20% in values, 50% in their differences, and 85% of those with the right sign). Its mean signed error is -9.8%, and its largest is 3.71 Å². Its differences between related molecules are 38% off, and 10 of the 11 that are clearly not zero have the right sign. On those 13, BEB on G₀W₀'s levels is off by 22.7%, and misses the limits too. On 7 more (alcohols, oxides of nitrogen and C2H2), which are too few to judge, the two are off by 12.5% and 20.6%, or 16.1% and 19.5% with a rough value for SiMe4.", "The rates, and the cross sections away from the peak, aren't checked.", "On 240 measured photoelectron bands up to 20 eV, of 50 small closed-shell molecules with no metal (matched in order), G₀W₀ is off by a mean of 0.24 eV (1.6%) and at most 1.0 eV, which passes the limit of 3% that was set beforehand. On 58 measured first bands of closed shells, many with heavy atoms, G₀W₀ is off by a mean of 0.15 eV (1.3%) and at most 0.5 eV, which passes the limit of 3% that was set beforehand. Radicals' aren't checked.", "On 16 measured polarisabilities (of hydrides, halides, three metallocenes and OsO4), ωB97M-V is off by a mean of 0.31 Å³ (3.6%), which passes the limit of 6% that was set beforehand, as do its trends. It had no case like this one, so this counts as unchecked."], "vertical_ionisation_energy_eV": {"ωB97M-V": 10.1, "PBE0-D3(BJ)": 9.6, "r²SCAN-D4": 9.34, "B2GP-PLYP-D3(BJ)": 10.08, "CCSD(T)": 10.15}, "Hartree–Fock_orbitals_[binding_eV,kinetic_eV,electrons]": [[10.9, 19.4, 6, "moved to the ionisation energy"], [11.1, 18.8, 4], [11.3, 20.8, 2], [12.3, 18.9, 4], [12.9, 34.0, 2], [15.0, 23.2, 2], [15.6, 32.5, 4], [16.3, 27.7, 2], [17.9, 35.5, 2], [18.9, 28.9, 2], [20.1, 32.6, 2], [25.1, 39.1, 2], [26.9, 31.5, 4], [27.4, 25.8, 2], [27.4, 37.4, 2], [29.2, 121.9, 4], [29.7, 105.0, 6], [35.1, 47.7, 2], [98.7, 89.6, 6], [145.9, 59.6, 2], [307.5, 435.9, 4], [425.9, 601.9, 2]], "BEB_cross_section_Å²": {"12 eV": 1.29, "15 eV": 4.61, "20 eV": 9.93, "30 eV": 16.8, "50 eV": 22.2, "70 eV": 23.0, "100 eV": 22.0, "200 eV": 17.2, "500 eV": 10.0, "1000 eV": 6.07}, "its_peak": {"eV": 68, "Å²": 23.0}, "BEB_rate_coefficient_for_Maxwellian_electrons_m³_per_s": {"kT = 2 eV": {"value": 7.2e-16, "with_the_methods'_highest_and_lowest_ionisation_energies": [7e-16, 1e-15]}, "kT = 3 eV": {"value": 5.8e-15, "with_the_methods'_highest_and_lowest_ionisation_energies": [5.7e-15, 7.2e-15]}, "kT = 5 eV": {"value": 3.6e-14, "with_the_methods'_highest_and_lowest_ionisation_energies": [3.6e-14, 4.1e-14]}, "kT = 10 eV": {"value": 1.7e-13, "with_the_methods'_highest_and_lowest_ionisation_energies": [1.7e-13, 1.9e-13]}}, "on_G₀W₀'s_levels": {"G₀W₀_levels_[binding_eV,kinetic_eV,electrons,make-up]": [[10.3, 19.5, 4, "99% Br 4p"], [10.4, 19.7, 6, "98% Br 4p"], [10.6, 23.3, 2, "83% Br 4p"], [11.6, 20.0, 4, "84% Br 4p"], [11.9, 34.0, 2, "35% N 2p, 31% Br 4p"], [14.3, 25.0, 2, "31% Br 4p, 20% H 1s"], [14.6, 33.2, 2, "54% C 2p, 33% H 1s"], [14.8, 29.6, 2, "36% C 2p, 28% H 1s"], [15.4, 28.3, 2, "60% C 2p, 36% H 1s"], [16.7, 36.8, 2, "45% C 2p, 32% N 2p"], [17.4, 28.8, 2, "41% C 2p, 27% N 2p"], [18.5, 33.6, 2, "37% N 2p, 32% C 2p"], [22.6, 40.8, 2, "35% H 1s, 27% C 2s"], [23.1, 52.1, 4, "56% Br 4s, 30% In 4d"], [23.6, 53.3, 2, "55% Br 4s, 34% In 4d"], [24.3, 44.0, 2, "40% C 2s, 25% H 1s"], [25.1, 118.1, 4, "96% In 4d"], [25.3, 79.9, 6, "65% In 4d, 30% Br 4s"], [30.2, 48.4, 2, "49% N 2s"], [86.2, 89.8, 6, "100% In 4p", "DFT's"], [129.3, 60.4, 2, "99% In 4s", "DFT's"], [281.4, 435.5, 4, "99% C 1s", "DFT's"], [394.7, 601.4, 2, "100% N 1s", "DFT's"]], "BEB_cross_section_Å²": {"12 eV": 1.61, "15 eV": 5.31, "20 eV": 11.1, "30 eV": 18.7, "50 eV": 24.3, "70 eV": 25.1, "100 eV": 24.0, "200 eV": 18.7, "500 eV": 10.9, "1000 eV": 6.58}, "its_peak": {"eV": 67, "Å²": 25.1}, "BEB_rate_coefficient_for_Maxwellian_electrons_m³_per_s": {"kT = 2 eV": 8.3e-16, "kT = 3 eV": 6.6e-15, "kT = 5 eV": 4e-14, "kT = 10 eV": 1.9e-13}, "agreement": "Its first level, at 10.24 eV, is within 1% of ωB97M-V's vertical ionisation energy without its spin–orbit shift. Its peak is 9% above that on Hartree–Fock's levels, and its rate at kT = 3 eV is 15% above theirs."}, "in_ωB97M-V": {"dipole_moment_D": 6.17, "mean_polarisability_Å³": 20.2}, "atoms_in_ωB97X-D3(BJ)_Å": "In 0.000 0.000 0.000; Br 1.411 -1.293 1.540; Br -2.246 -0.872 -0.478; Br 0.255 2.443 0.010; C 0.947 -1.935 -2.232; N 1.031 -0.489 -1.946; C 2.421 0.008 -1.939; H 1.432 -2.179 -3.192; H 1.451 -2.482 -1.422; H -0.108 -2.238 -2.260; H 0.506 0.016 -2.656; H 2.417 1.091 -1.756; H 2.965 -0.486 -1.121; H 2.925 -0.209 -2.894", "run_times": ["ωB97X-D3(BJ) relaxations of a neutral species, with its vibrations, and its single points in four functionals and with spin–orbit coupling, and its ions at that structure, its Hartree–Fock orbitals and its dipole in small fields, in PySCF (14 atoms): 1,449 s on 8 vCPUs (AMD EPYC).", "ωB97X-D3(BJ) single points of a neutral and its cation, with the neutral's Hartree–Fock orbitals and G0W0 levels, in PySCF (14 atoms): 795 s on 8 vCPUs (AMD EPYC)."]}